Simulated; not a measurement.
{"formula": "Na2Al2O(BO3)2", "space_group": "P-31c", "property": "spin–orbit splittings at the band edges", "method": {"name": "r²SCAN with spin–orbit coupling", "program": "dft", "known_error": "In our tests on 11 semiconductors with no atom heavier than tellurium, r²SCAN's split-off energies were typically 5% under the measured ones (in Carrier and Wei, arXiv:cond-mat/0403409), while its gaps are usually too narrow, and its spin splittings have had only one test against measurement (Sakano et al., arXiv:1205.3005)."}, "notes": ["The bands, and so the gap, were made self-consistent with spin–orbit coupling, with no atom moved.", "The crystal has an inversion, which with time reversal keeps every level twofold, so no band's spins are split.", "Coordinates of k are in the reciprocal axes of the conventional cell.", "The remaining notes are on the crystal's structure and ground state.", "The gap in r²SCAN is typically 20 to 30% too narrow, by our tests."], "values": {"r²SCAN_gap_without_the_coupling_eV": 5.03, "r²SCAN_gap_with_the_coupling_eV": 5.03, "valence_top_at": "near k = (0.67, −0.33, 0.02)", "conduction_bottom_at": "Γ", "valence_spin_splitting_meV": 0, "valence_spin_splitting_coefficient_α_eV_Å": 0, "conduction_spin_splitting_meV": 0, "conduction_spin_splitting_coefficient_α_eV_Å": 0}, "structure": {"cell": {"a": 4.821, "c": 15.237}, "sites": [["Na", "2a", 0, 0, 0.25], ["Na", "2b", 0, 0, 0], ["Al", "4f", "1/3", "2/3", 0.1372], ["B", "4f", "1/3", "2/3", 0.6021], ["O", "2c", "1/3", "2/3", 0.25], ["O", "12i", 0.0394, 0.3923, 0.6022]], "relaxed_in": "r²SCAN", "starting_structure": "a measured one from the Crystallography Open Database"}, "ground_state": {"method": "r²SCAN", "program": "dft", "energy_above_hull_meV_per_atom": 12, "magnetic_order": "none"}, "notes_on_the_results": {"notes": ["Without the coupling, neither edge is a threefold level that lies clear of the other bands, so no split-off energy is given."]}, "run_times": {"this_property": ["r²SCAN+SOC single point with band energies (26 atoms, 48 k-points, with a search for the band edges over many further k-points): 13 s on 16 vCPUs (AMD EPYC)."]}}